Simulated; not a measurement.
{"formula": "TlBF4", "space_group": "Pnma", "property": "lattice thermal conductivity", "of": {"temperature_K": 600}, "method": {"name": "the phonons' Boltzmann equation with three-phonon, four-phonon and isotope scattering, and wave-like tunnelling between branches, on forces from r²SCAN", "program": "The DFT code, phono3py 4.13 and FourPhonon 1.3, with our own scripts for the force constants", "known_error": "In our tests near 300 K, some in PBEsol, crystals that were too anharmonic for this method or had imaginary modes came out at 0.3 to 4 times the measured value."}, "notes": ["An element's sites are numbered in the order in which the structure lists them.", "Wavevectors q are in the reciprocal axes of the conventional cell.", "The vibrations are calculated without spin–orbit coupling, which can shift them with such heavy atoms.", "The remaining notes are on the crystal's structure and ground state.", "Without spin–orbit coupling, the gap in r²SCAN of a halide of Tl or Pb is typically about 10% too narrow.", "With spin–orbit coupling a gap in r²SCAN is usually too narrow, so it needn't be nearer the real one than the gap without."], "caution": "Some of these results are doubtful; see the notes after them.", "structure": {"cell": {"a": 9.136, "b": 5.56, "c": 7.265}, "sites": [["Tl", "4c", 0.1839, 0.25, 0.1653], ["B", "4c", 0.0655, 0.25, 0.6914], ["F", "4c", 0.1807, 0.25, 0.5641], ["F", "4c", 0.4305, 0.25, 0.8968], ["F", "8d", 0.0778, 0.0444, 0.8044]], "relaxed_in": "r²SCAN", "starting_structure": "a measured one from the Crystallography Open Database"}, "values": {"conductivity_W_per_m_K": null}, "ground_state": {"method": "r²SCAN", "program": "dft", "energy_above_hull_meV_per_atom": 0, "magnetic_order": "none"}, "notes_on_the_results": {"notes": ["The conductivity isn't settled, since at 600 K the calculated widths of its phonons are on average 69.3% of their frequencies, counting none as over 100%, and we trust this perturbation theory only up to 8%. Without four-phonon scattering, whose calculated rates are unsure once they are so high, the mean width would be 26.6%. The fitted force constants give no imaginary phonon.", "The solution itself came to 2.08 W/(m K), as a mean over directions. That and the figures below may be far off, and count as no values. In our tests, crystals that were too anharmonic mostly came out at 0.4 to 0.9 times their measured conductivities, but CuI at 4 times. The force constants were fitted to the forces in 58 randomly displaced supercells, with Born charges found by perturbation theory with r²SCAN.", "By direction, the solution came to 2.28 W/(m K) along a, 1.97 along b and 1.98 along c.", "The heat capacity is 2.41 MJ/(m³ K). In displacements as large as classical thermal motion's, the cubic forces are 21% of the harmonic ones. The strongest bonds set that figure, which says little of a loosely held atom. Over all the modes, most of which carry little heat, the phonons' widths are on average 69.3% of their frequencies, and would be 26.6% without four-phonon scattering. Four-phonon collisions make 91% of the scattering of those that carry the heat.", "Half of the heat is carried by phonons below 348 cm⁻¹, and nine tenths below 1040, in a spectrum that reaches 1152 and whose widest gap runs from 526 to 762. Half is carried by free paths of over 0.07 nm, in modes that hold 4.3% of the heat capacity. Half is carried by phonons that are faster than 0.75 km/s, and half by those that live longer than 0.12 ps. These medians follow whichever modes still carry the heat, so more scattering can raise them.", "By frequency, in steps of 200 cm⁻¹ from zero, the shares of the heat are 48, 30, 7, 0, 1 and 15%. By branch, counted from the lowest at each wavevector, the first 6 carry 11, 14, 8, 1, 1 and 0%, and the other 66 together 66%.", "These are the 8 modes with the largest shares of the heat on this mesh of 245 wavevectors, each with its number of equivalent wavevectors, its frequency, speed and lifetime, and their joint share: branch 2 at q = (1/5, 0, 0), ×2, 10 cm⁻¹, 1.3 km/s, 1.1 ps, 4.5%; branch 1 at q = (1/5, 1/7, 0), ×4, 8 cm⁻¹, 1.1 km/s, 0.34 ps, 2.2%; branch 3 at q = (1/5, 0, 0), ×2, 18 cm⁻¹, 2.4 km/s, 0.12 ps, 1.8%; branch 3 at q = (0, 1/7, 0), ×2, 20 cm⁻¹, 2.1 km/s, 0.12 ps, 1.6%; branch 2 at q = (0, 0, 1/7), ×2, 7 cm⁻¹, 1.0 km/s, 0.60 ps, 1.4%; branch 2 at q = (1/5, 0, 1/7), ×4, 13 cm⁻¹, 1.3 km/s, 0.17 ps, 1.2%; branch 3 at q = (0, 1/7, 1/7), ×4, 23 cm⁻¹, 1.8 km/s, 0.08 ps, 1.2%; branch 43 at q = (1/5, 2/7, 1/7), ×8, 355 cm⁻¹, 0.64 km/s, 0.46 ps, 1.1%. The modes nearest Γ also stand for the longer waves that the mesh misses, so their shares, and those of the lowest frequencies, depend on the mesh. The four-phonon rates are sampled at random, so the lifetime and share of a mode that is scattered mostly that way can be far off.", "It would be 32% higher without four-phonon scattering, the same with one isotope of each element, and the same by relaxation times. Tunnelling between modes gives 100% of it, or 2.1 W/(m K), which is left out of the shares of the heat above. In grains of 100 nm, whose walls scatter every phonon, it is 2.08 W/(m K), or 100% as much. That includes 2.1 W/(m K) of tunnelling, which was calculated again with the walls' scattering added to the modes' widths. Of the heat in those grains, tunnelling aside, half is carried below 348 cm⁻¹ and nine tenths below 1041, and the lowest three branches carry 32%. With tunnelling, the conductivity within such a grain is 2.28 W/(m K) along a, 1.97 along b and 1.98 along c. Tunnelling isn't calculated again for the mean values without four-phonon scattering and with one isotope of each element, but is held at 2.1 W/(m K).", "By the fitted force constants, the lowest optical mode at Γ is 25 cm⁻¹, moving the atoms mostly along b, with 68% of its kinetic energy on Tl and 30% on F (18% on F2); and the lowest mode of the waves that double the cell, at q = (0, 0, 1/2), is 5 cm⁻¹, moving the atoms mostly along b, with 58% of its kinetic energy on Tl and 38% on F (17% on F2 and 14% on F3). Under 40 cm⁻¹ the fit can be off by tens of cm⁻¹, and can hide a weak instability. A mode can be low because its atoms are heavy, so these shares needn't show which atom is held most loosely.", "At 600 K its phonons are strongly damped. Heat then also shifts their frequencies, which is left out, and can change the value by a third or more. The widths and the four-phonon share may be too high, and the conductivity too low, since the crystal has stiff bonds, with phonons up to 1152 cm⁻¹, and where such bonds swing, as in a molecular ion, this method can overstate four-phonon scattering.", "A separate calculation of its harmonic spectrum, by frozen waves, found no imaginary mode at its own wavevectors."]}, "run_times": {"this_property": ["Drawing of randomly displaced supercells: 2 s on 4 vCPUs (AMD EPYC).", "r²SCAN single point, 58 runs: from 7 s (72 atoms, 4 k-points) to 22 s (120 atoms, 6 k-points) on 16 vCPUs (AMD EPYC), summing to 12 min.", "r²SCAN single point, 4 runs (72 atoms, 3 k-points): 19 to 23 s each on 4 vCPUs (AMD EPYC), summing to 86 s.", "r²SCAN DFPT permittivity and Born charges with their ground state (24 atoms, 24 k-points, further k-points of its own for the field's response): 14 s on 16 vCPUs (AMD EPYC).", "phono3py and FourPhonon, phonon Boltzmann transport with three-phonon scattering and randomly sampled four-phonon processes, after a fit of force constants to given forces (24 atoms, 245 three-phonon q-points): 4.3 min on 16 vCPUs (Intel Xeon).", "Together these used 4.4 vCPU-hours."]}}